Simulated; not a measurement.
{"formula": "Li3PaNp3S8", "space_group": "R-3m", "property": "effective masses", "method": {"name": "r²SCAN without spin–orbit coupling or phonons, as the bare bands' conductivity masses, averaged over each edge's carriers at 300 K", "program": "The DFT code and BoltzTraP2 26.3.1"}, "notes": ["A carrier's mass is the harmonic mean over directions.", "The distance to the next band is the least at one k-point, among the states within 0.1 eV of the edge.", "The moments are held in their order, which a real crystal may have lost at 300 K. Another order, even of nearly the same energy, can halve or double a heavy mass.", "Values are capped at 50 mₑ. A heavier mass is only rough, and the interpolation's noise can make it far too light.", "In reality an actinide's 5f bands are much changed by spin–orbit coupling and by correlation, which are left out, so the figures for any edge that is made of them are only a rough guide.", "The remaining notes are on the crystal's structure and ground state.", "Few compounds of Pa have been made, so a missing competing phase is likelier than usual.", "A partly filled 5f shell has several states in r²SCAN, and a calculation can end in one that is up to 0.1 eV per atom above the lowest, with another gap and another ranking of the magnetic orders.", "The ground state's moments on protactinium and neptunium are the spins alone, without the orbital moments that spin–orbit coupling brings. The real moments on protactinium and neptunium, and their order, may be quite different, or they may vanish.", "r²SCAN puts the filled 5f levels of protactinium and neptunium too high and the empty ones too low, so the real gap may be much wider than r²SCAN's.", "r²SCAN can choose the wrong magnetic order, or give one to a crystal that really has none."], "caution": "Some of these results are doubtful; see the notes after them.", "structure": {"cell": {"a": 8.13, "c": 18.365}, "sites": [["Li", "9d", 0.5, 0, 0.5], ["Pa", "3a", 0, 0, 0], ["Np", "9e", 0.5, 0, 0], ["S", "6c", 0, 0, 0.2501], ["S", "18h", 0.1612, 0.8388, 0.0823]], "relaxed_in": "r²SCAN", "starting_structure": "a calculated one from the Alexandria database"}, "values": {"electron_mass_mₑ": 0.72, "electron_masses_by_direction_mₑ": {"in the ab plane": 0.66, "along c": 0.9}, "electron_density_of_states_mass_mₑ": 0.7, "effective_density_of_conduction_states_at_300_K_per_cm3": 1.5e+19, "distance_to_the_next_conduction_band_of_its_spin_eV": 0.07, "hole_mass_mₑ": "over 50", "hole_masses_by_direction_mₑ": {"in the ab plane": "over 50", "along c": "over 50"}, "hole_density_of_states_mass_mₑ": 11, "effective_density_of_valence_states_at_300_K_per_cm3": 9.5e+20, "distance_to_the_next_valence_band_of_its_spin_eV": 0.47}, "ground_state": {"method": "r²SCAN", "program": "dft", "energy_above_hull_meV_per_atom": 48, "magnetic_order": "antiferromagnetic", "kind_of_order_is_decided_in_this_method": false}, "notes_on_the_results": {"notes": ["Holes: 51 mₑ in the ab plane and 420 along c, with a harmonic mean of 72. Their density-of-states mass, with all bands and valleys, is 11.3 mₑ. At the edge's own wavevector, the next band of its spin lies 0.48 eV lower. Among the states within 0.1 eV of the edge, that vertical distance falls to about 0.47 eV.", "The gap of these bands, 0.30 eV, is well under HSE06's, 1.48, so their edges may be other states than the real ones, or have other shapes.", "The magnetic cell is twice as large as the crystal's primitive cell. That folds the bands, so the next band can be the same one, brought from another wavevector.", "The remaining notes are on the crystal's structure and ground state.", "The magnetic order is undecided, since the lowest states are too close to rank with confidence.", "The gap depends on the order: in r²SCAN and on the same k-points, another state, with a net moment of 5.0 μB per formula unit, has a gap that is 0.11 eV narrower."], "on_the_method": {"known_error": "We have no test on magnets or on bands as narrow as its holes', whose masses depend strongly on the functional, and whose real carriers often hop as small polarons."}}, "run_times": {"this_property": ["r²SCAN single point with band energies, 5 runs (30 atoms, 64 k-points, spin-polarised): from 94 s (bands at 16 k-points) to 14 min (bands at 320 k-points) on 16 vCPUs, summing to 33 min.", "BoltzTraP2, band interpolation and Boltzmann transport (30 atoms, 14 bands, 146 irreducible k-points): 4 s on 4 vCPUs (Intel Xeon).", "Together these used 8.8 vCPU-hours."]}}